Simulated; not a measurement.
{"formula": "Eu2YbSbO6", "space_group": "P2_1/c", "property": "effective masses", "method": {"name": "r²SCAN without spin–orbit coupling or phonons, as the bare bands' conductivity masses, averaged over each edge's carriers at 300 K", "program": "The DFT code and BoltzTraP2 26.3.1", "known_error": "Our tests don't cover masses that fail their checks, or that are from a gap under 0.1 eV."}, "notes": ["Carrier masses, by BoltzTraP2 on the DFT code's bands in r²SCAN without spin–orbit coupling, whose gap is 0.05 eV. They are averaged over the carriers in all of a band edge's valleys at 300 K, with one relaxation time. Below, k is in the reciprocal axes of the conventional cell. The figures in these notes are only a guide, and aren't given as values.", "Values are capped at 50 mₑ. A heavier mass is only rough, and the interpolation's noise can make it far too light.", "r²SCAN puts europium's filled 4f states too high, so the holes here may be theirs where a real crystal's aren't.", "The remaining notes are on the crystal's structure and ground state.", "r²SCAN can make the volume of a compound of divalent Eu 5% too small. r²SCAN binds trivalent Yb too weakly, by about 0.6 eV for each Yb atom beyond its usual error, and divalent YbCl₂ by 0.4, in our tests against measurement. It also puts Yb's filled 4f levels too high, which narrows the gap of a compound of divalent Yb or closes it.", "r²SCAN puts europium's filled 4f states too high, so the real gap may be much wider than r²SCAN's.", "r²SCAN can choose the wrong magnetic order, or give one to a crystal that really has none."], "caution": "Some of these results are doubtful; see the notes after them.", "values": {"electron_mass_mₑ": null, "hole_mass_mₑ": null}, "structure": {"cell": {"a": 5.74, "b": 5.875, "c": 9.983, "beta": 124.91}, "sites": [["Eu", "4e", 0.2628, 0.0472, 0.7491], ["Yb", "2a", 0, 0, 0], ["Sb", "2d", 0.5, 0, 0.5], ["O", "4e", 0.1705, 0.0329, 0.267], ["O", "4e", 0.2715, 0.6926, 0.0488], ["O", "4e", 0.3668, 0.2229, 0.0547]], "relaxed_in": "r²SCAN", "starting_structure": "a guess, made by putting other elements into another crystal's structure, and relaxing or resizing it with learned potentials"}, "ground_state": {"method": "r²SCAN", "program": "dft", "energy_above_hull_meV_per_atom": 6, "magnetic_order": "ferrimagnetic", "kind_of_order_is_decided_in_this_method": false}, "notes_on_the_results": {"notes": ["Electrons, whose edge lies at the zone-boundary point k = (0, 0.5, 0.5): 32.9 mₑ along b, 43.1 along a and 560 normal to the ab plane, with a harmonic mean of 54. Their band comes within 0.02 eV of that edge at the zone-boundary point k = (0, 0.5, 0), where the gap counts as direct. Their density-of-states mass, that of one band with both spins which would hold as many carriers as all their valleys do, is 19.0 mₑ. Two bands of one spin meet at the edge, to within 5 meV. The other spin's edge lies about 1.03 eV higher.", "Holes, whose edge lies at the zone-boundary point k = (0, 0.5, 0): 49.8 mₑ along b, 260 at 19° from the normal to the ab plane and 310 at 19° from a, with a harmonic mean of 110. Their density-of-states mass, that of one band with both spins which would hold as many carriers as all their valleys do, is 29.3 mₑ. Two bands of one spin meet at the edge, to within 5 meV. The other spin's edge lies about 1.15 eV lower.", "With a gap under 0.1 eV the masses are unsure, since a slight error in the levels could close it, or change a light mass greatly.", "The remaining notes are on the crystal's structure and ground state.", "The magnetic order is undecided, since the lowest states are too close to rank with confidence."]}, "run_times": {"this_property": ["r²SCAN single point with band energies, 4 runs (20 atoms, 336 k-points, spin-polarised): from 71 s (bands at 28 k-points) to 4.0 min (bands at 320 k-points) on 16 vCPUs (Intel Xeon), summing to 10 min.", "BoltzTraP2, band interpolation and Boltzmann transport (20 atoms, 30 bands, 63 irreducible k-points): 7 s on 4 vCPUs (Intel Xeon).", "Together these used 2.8 vCPU-hours."]}}